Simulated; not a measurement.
{"formula": "Ag2GaBO4", "space_group": "I-4", "property": "point defect", "of": {"defect": "O vacancy"}, "method": {"name": "HSE06 supercell at one k-point, with the atoms held where r²SCAN left them after a search in PBEsol, and corrected for its size", "program": "VASP 6.6.1, with our DFT code for the band gap and the permittivities, and pydefect 0.10.1 for the correction", "known_error": "Seven anion vacancies' levels were 0.5 eV from measured ones on average."}, "notes": ["Charges from +2 to 0 were calculated, in a supercell of 64 atoms whose images lie 9.8 Å apart. There, at one mean-value k-point, away from Γ, VASP relaxed five defect structures with PBEsol, and then, with r²SCAN, the best at each charge that the defect held. A relaxation stops, often at its first step in the second functional, once it is predicted to gain under 4 meV more in the first or 8 meV in the second, and that gain is counted. One that runs out of steps may have up to 50 meV left. The size correction (after Kumagai and Oba) uses a static permittivity of 10.7 to 11.7 by axis.", "The remaining notes are on the crystal's structure and ground state.", "r²SCAN puts Cu's and Ag's filled d levels too high, so such a compound's gap is typically 0.8 to 1.5 eV too narrow, and can close."], "caution": "Some of these results are doubtful; see the notes after them.", "values": {"host_band_gap_eV": 2.07, "stable_charges": [2, 0], "further_charges_may_be_stable": true, "transition_levels": [{"charges": "+2/0", "above_valence_band_eV": 1.33, "below_conduction_band_eV": 0.74}]}, "structure": {"cell": {"a": 4.894, "c": 7.507}, "sites": [["Ag", "2a", 0, 0, 0], ["Ag", "2c", 0, 0.5, 0.25], ["Ga", "2b", 0, 0, 0.5], ["B", "2d", 0, 0.5, 0.75], ["O", "8g", 0.1277, 0.2842, 0.6385]], "relaxed_in": "r²SCAN", "starting_structure": "a calculated one from the Alexandria database"}, "ground_state": {"method": "r²SCAN", "program": "our DFT code", "energy_above_hull_meV_per_atom": 77, "magnetic_order": "none"}, "notes_on_the_results": {"notes": ["VASP then ran HSE06 on three of the defect's structures and on the perfect cell, with the atoms held. Those are the states that were stable in r²SCAN or might become so, and the hybrid hasn't tested any other charge. The valence-band top is the perfect cell's highest level, moved by r²SCAN's step from its k-point to the true top, and the gap of 2.1 eV is HSE06's by our DFT code.", "As the Fermi level rises through the gap, the defect's charge goes from +2 to 0. (+2/0) lies 1.33 eV above the valence-band top and 0.74 eV below the conduction-band bottom. It takes more than one electron at once (negative U), and there the charge +1 lies 0.27 eV higher. No negative state was found to be stable in the gap.", "Counting from the valence-band top, the study from r²SCAN's energies, in the same gap, has (+2/0) at 1.31 eV.", "At a charge of +2, its nearest B (at first 1.49 Å away) moves about 0.6 Å outwards. At a charge of 0, its nearest B (at first 1.49 Å away) moves about 0.55 Å outwards.", "No run was made at a negative charge, since the search stops where PBEsol shows no level of the defect's own for more electrons, so such a state isn't ruled out."]}, "run_times": {"this_property": ["Our DFT code, r²SCAN single point (8 atoms, 5×5×5 k-mesh): 5 s on 4 vCPUs (Intel Xeon 6975P-C).", "Our DFT code, HSE06 single point with band energies (8 atoms, 6×6×6 k-mesh, bands at 2 k-points): 30 s on 16 vCPUs (AMD EPYC).", "Our DFT code, r²SCAN single point with band energies (8 atoms, 6×6×6 k-mesh, bands at 4 k-points): 11 s on 4 vCPUs (Intel Xeon Platinum 8175M).", "Our DFT code, r²SCAN DFPT Γ-point phonons, permittivity and Born charges with their ground state (8 atoms, 245 k-points, further k-points of its own for the field's response): 1.9 min on 4 vCPUs (Intel Xeon 6975P-C).", "pydefect, finite-size charge corrections, 8 runs: 1 to 3 s each on 4 vCPUs, summing to 17 s.", "Its runs, timed or not, include those on the perfect crystal, and the semilocal search for the defect's structures."]}}